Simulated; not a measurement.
{"formula": "BiNiO3", "space_group": "R3", "property": "surface energy and band edges", "of": {"face": "(1 0 -1 1)", "terminations": ["Bi, with O at 0.32 Å and O at 0.67 Å beneath it as cut", "O, with Ni at 0.70 Å, O at 1.17 Å and O at 1.64 Å beneath it as cut"]}, "method": {"name": "r²SCAN+U (U = 2.4 eV on Ni) on a slab", "program": "dft"}, "notes": ["The cut breaks 10.9 Bi–O (2.13 to 2.16 Å) and 10.9 Ni–O (2.03 to 2.13 Å) bonds per nm², for the two new faces together.", "The slab's two sides differ, so its energy and stress are their means, and any pair of numbers is in the order of the terminations.", "With a U, the d or f electrons at a face may have several states, and no other was sought.", "The slab is bare and stoichiometric. A learned potential (PET-OMat) chose its cut.", "The values leave out spin–orbit coupling.", "The remaining notes are on the crystal's structure and ground state.", "In our tests on oxides of divalent Mn or Ni, the gap in r²SCAN with a U was mostly too narrow, by up to 1.8 eV.", "r²SCAN+U can choose the wrong magnetic order, or give one to a crystal that really has none."], "caution": "Some of these results are doubtful; see the notes after them.", "values": {"mean_surface_energy_J_per_m2": null, "ionisation_energy_eV": null, "electron_affinity_eV": null}, "structure": {"cell": {"a": 5.439, "c": 14.417}, "sites": [["Bi", "3a", 0, 0, 0], ["Bi", "3a", 0, 0, 0.4866], ["Ni", "3a", 0, 0, 0.205], ["Ni", "3a", 0, 0, 0.7015], ["O", "9b", 0.0343, 0.6861, 0.2758], ["O", "9b", 0.0787, 0.356, 0.7708]], "relaxed_in": "r²SCAN+U (U = 2.4 eV on Ni)", "starting_structure": "a calculated one from the Alexandria database", "slab": {"atoms": 50, "thickness_A": 22.4, "surface_cell": {"a": 5.44, "b": 5.74, "gamma": 118.3}}}, "ground_state": {"method": "r²SCAN+U", "program": "dft", "energy_above_hull_meV_per_atom": 37, "magnetic_order": "ferrimagnetic"}, "notes_on_the_results": {"notes": ["As cut, the slab has an electric field inside, from a polar cut or from charge that passes between its sides, and it wasn't relaxed. Another termination of this face needn't have one. Such a field tilts a slab's levels, and makes its energy depend on its thickness. So its figures are unreliable, and none is given as a value.", "The remaining notes are on the crystal's structure and ground state.", "Its opposed Ni moments are equal, as in an antiferromagnet, and it counts as ferrimagnetic only because no symmetry relates their sites."], "on_the_method": {"known_error": "None applies, since it gives no value."}}, "run_times": {"this_property": ["The learned potential PET-OMat, first guess at the structure, which DFT may not use (10 atoms): 10 s on 4 vCPUs (AMD EPYC).", "The learned potential PET-OMat, screening and relaxations of candidate slabs, 3 runs (at most 96 atoms): from 84 s (1 face) to 4.3 min (14 faces) on 16 vCPUs (AMD EPYC), summing to 7.5 min.", "r²SCAN+U single point, 21 runs (spin-polarised): from 15 s (30 atoms, 16 k-points, cell with vacuum) to 18 min (100 atoms, 60 k-points, cell with vacuum) on 16 vCPUs (AMD EPYC), summing to 69 min.", "r²SCAN+U single point, 3 runs (10 atoms, spin-polarised): from 55 s (240 k-points) to 59 s (270 k-points) on 4 vCPUs (AMD EPYC), summing to 2.9 min.", "r²SCAN+U single point (100 atoms, 60 k-points, spin-polarised, cell with vacuum): 14 min on 32 vCPUs (AMD EPYC).", "r²SCAN+U relaxation in a fixed cell, 9 runs (spin-polarised, cell with vacuum): from 39 s (30 atoms, 49 k-points, 4 steps) to 15 min (100 atoms, 28 k-points, 8 steps) on 16 vCPUs (AMD EPYC), summing to 37 min.", "r²SCAN+U single point with band energies, 3 runs (spin-polarised, cell with vacuum): from 2.2 min (50 atoms, 100 k-points, bands at 14 k-points) to 21 min (100 atoms, 60 k-points, bands at 22 k-points) on 16 vCPUs (AMD EPYC), summing to 30 min.", "r²SCAN+U single point with band energies, 2 runs (10 atoms, bands at 1 k-point, spin-polarised): 11 s (4×4×4 k-mesh) and 23 s (196 k-points) on 4 vCPUs (AMD EPYC).", "HSE06 single point with band energies (10 atoms, 4×4×4 k-mesh, bands at 2 k-points, spin-polarised): 39 s on 16 vCPUs (AMD EPYC).", "HSE06 single point, 3 runs (spin-polarised, cell with vacuum): from 3.8 min (30 atoms, 16 k-points) to 13 min (60 atoms, 8 k-points) on 16 vCPUs (AMD EPYC), summing to 21 min.", "Together these used 52 vCPU-hours.", "These runs were for 5 cuts of its faces together."]}}